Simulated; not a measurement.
{"material": "amorphous SiO₂/largely crystalline HfO₂ with an oxide layer of 50% Be and 50% Y", "family": "dipole layers between amorphous silica and largely crystalline hafnia", "design": {"dopant": "Be", "codopant": "Y", "share": 50}, "added_cations_1e14_per_cm2": {"Be": 3.63, "Y": 3.63}, "method": "Learned potentials made this structure. NEP89 quenched the two films, and PET-MAD relaxed them, and then, with every mass set to 25 u, melted the middle of the stack at 5000 K, held it at 3200 K for 4.5 ps, cooled it to 1400 K in 9 ps and then to 100 K, and relaxed it. r²SCAN at 500 eV (PAW, Γ point, dipole correction) then relaxed it for up to 12 steps, towards 0.12 eV/Å. Atoms tagged 0 stayed where the potentials put them, and those tagged 2 moved as one body. The undoped stacks' and crystalline oxides' values were calculated beforehand in the DFT code, with the same PAW files. A threshold shift is the vacuum step of a blank, which is the same stack with a layer of HfO₂, less this stack's.", "check_against_measurements": "This method missed its check: for six elements, differences between mean shifts were 0.32 V off, where 0.25 was allowed and predicting no change gives 0.44. That supports a large change's direction, and not its size. The other quantities are unchecked. No measured shift was compared for Be. Measured with Y alone, in other stacks: −0.14 V for 0.1 nm of its oxide, and −0.22 V for 0.7 nm (Zheng et al., IEEE Transactions on Electron Devices, 2022).", "limits": "There is no silicon channel, gate metal or fixed charge, and the layer was put at the interface by hand. The potentials have no explicit long-range electrostatics. PET-MAD's energies favour large dipoles more than r²SCAN's do, so it probably exaggerates differences between layers. The slab's free faces can set its gap. The melt's height is fixed by an assumed volume for each oxide, which the added thickness mostly repeats.", "note": "This is one small glass. Its step scatters from glass to glass by 0.6 to 1.2 V, depending on the layer, so only the mean of many is a prediction. A state's shares are as the DFT code divides it among the atoms, and another division would give other shares.", "zero_of_the_shifts": "The blank only adds HfO₂ to HfO₂, which should shift nothing, yet its vacuum step lies 0.26 ± 0.05 V from that of the stack with no layer, for an unknown cause. So the zero of these shifts is unsure by about that much, and those from the blank were mostly more negative than the measured ones. This layer's mean shift is negative from the blank and positive from the stack with no layer, so the calculation doesn't show which way it moves a threshold.", "threshold_shift_of_all_cells_V": {"mean": -0.148, "standard_error": 0.07, "cells": 128, "mean_from_the_stack_with_no_layer": 0.117}, "r2SCAN": {"vacuum_step_hafnia_less_silica_eV": -1.019, "slab_gap_eV": 4.533, "highest_filled_state_shares": {"Si": 0.0, "O": 0.95, "Hf": 0.05, "Y": 0.0, "Be": 0.0}, "lowest_empty_state_shares": {"Si": 0.0, "O": 0.4, "Hf": 0.6, "Y": 0.0, "Be": 0.0}, "threshold_shift_V": -0.222, "largest_force_left_eV_per_angstrom": 0.439, "dopants": {"Be": {"effective_coordination_number": 3.08, "oxygen_bond_angstrom": 1.582, "share_of_its_oxygens_on_Si": 0.67, "share_of_its_oxygens_on_Hf": 0.42}, "Y": {"effective_coordination_number": 6.04, "oxygen_bond_angstrom": 2.307, "share_of_its_oxygens_on_Si": 0.48, "share_of_its_oxygens_on_Hf": 0.62}}, "Si_O_Si_bridges": 41, "oxygens_on_one_Si": 14, "O_O_bonds": 0}, "structure_from_the_learned_potentials": {"cell_angstrom": [10.5, 10.5, 28.0], "elements": "Si Si O O O O Si Si O Si Si Si O O Si O O O O O Si Si Si O Si Si O O Si Si O Si O O O O O Si Si O O O O O O O O O O O Si O Si O O O Si O O O Si O O O O O O O O Si Si O O O O O Hf Hf Hf O O O Hf O O O O O Hf O Hf O Hf O O O O Hf O O Hf O Hf Hf Hf O O Hf Hf O Hf O O O O O Hf O O O O O Hf Hf Hf O Hf O Hf O O O O O O Hf O O O O O Hf O Hf Y O O O O O Y O Be Be Be Be O O Y O O Y", "tags": "111011101000100000101010100111110001000011100110010010100101111001100101112111111212122221212121122212221112112222121112212121122211112222221121111111111111111111", "positions_angstrom": [[4.262, 1.678, 12.854], [8.08, 1.057, 9.002], [1.766, 5.617, 9.292], [2.651, 1.291, 7.023], [4.059, 8.46, 10.579], [9.655, 8.937, 11.517], [4.071, 6.915, 11.069], [8.625, 1.405, 5.914], [7.271, 5.114, 13.119], [2.862, 2.906, 6.954], [1.826, 6.92, 8.306], [10.411, 3.842, 5.864], [5.178, 6.641, 12.198], [6.499, 3.457, 7.187], [7.624, 4.631, 7.231], [4.256, 3.054, 6.032], [7.015, 5.874, 6.407], [8.949, 10.359, 5.491], [4.213, 5.96, 9.747], [7.37, 8.236, 5.365], [9.428, 0.032, 11.647], [3.783, 0.12, 7.06], [3.117, 4.757, 9.538], [3.461, 9.398, 6.029], [1.758, 0.211, 12.231], [7.291, 8.768, 8.572], [8.755, 1.414, 7.557], [5.457, 5.081, 14.864], [8.76, 5.101, 12.461], [7.493, 3.928, 10.038], [4.836, 1.726, 11.302], [8.024, 9.299, 13.824], [2.096, 7.242, 5.16], [6.136, 8.044, 7.681], [7.091, 1.838, 5.427], [4.548, 3.313, 13.036], [9.135, 4.276, 6.776], [0.604, 6.722, 5.648], [6.324, 7.329, 6.218], [3.176, 3.6, 8.412], [5.065, 0.734, 13.843], [0.251, 0.816, 12.161], [7.399, 2.407, 9.538], [7.843, 4.937, 8.795], [9.776, 2.42, 5.282], [7.59, 8.052, 9.98], [1.752, 8.267, 9.237], [1.421, 3.504, 6.447], [3.222, 7.095, 7.483], [9.261, 6.556, 11.968], [3.409, 7.758, 6.005], [8.639, 8.682, 7.612], [7.044, 4.805, 14.69], [4.869, 7.239, 5.496], [2.696, 6.624, 11.92], [10.0, 7.893, 5.382], [8.78, 8.806, 5.964], [2.25, 10.377, 10.704], [7.026, 10.352, 8.819], [1.724, 9.41, 13.152], [4.787, 3.376, 11.381], [8.613, 0.785, 16.595], [3.33, 3.903, 10.889], [5.224, 0.85, 6.836], [3.758, 9.966, 8.522], [9.67, 4.6, 13.731], [7.045, 9.555, 15.101], [0.204, 5.249, 5.027], [0.657, 6.54, 7.265], [2.959, 9.3, 9.739], [5.748, 2.313, 6.315], [9.084, 0.65, 10.205], [1.37, 6.693, 14.363], [6.328, 2.411, 19.215], [7.988, 2.438, 22.968], [0.876, 2.512, 19.283], [7.516, 6.061, 17.71], [4.766, 3.959, 18.956], [4.844, 7.634, 18.822], [3.387, 10.202, 16.186], [6.124, 7.629, 17.315], [2.738, 5.942, 22.961], [10.117, 7.742, 18.867], [10.429, 2.441, 22.91], [7.691, 3.328, 15.134], [7.99, 5.936, 22.963], [2.731, 9.442, 22.965], [10.383, 7.693, 20.954], [9.134, 7.69, 22.54], [0.747, 0.221, 17.004], [6.547, 9.438, 21.44], [8.94, 2.208, 18.704], [9.135, 0.687, 22.542], [3.394, 7.607, 17.306], [7.66, 4.184, 21.151], [6.212, 5.931, 19.301], [1.111, 9.427, 19.292], [3.881, 0.689, 22.541], [5.133, 0.688, 20.956], [7.662, 0.685, 21.154], [2.186, 5.951, 17.539], [5.134, 7.687, 20.954], [3.881, 7.69, 22.538], [3.884, 4.19, 22.542], [10.321, 0.763, 18.843], [6.236, 9.428, 19.305], [0.9, 7.666, 17.211], [1.298, 5.942, 21.434], [5.006, 9.849, 15.173], [1.051, 5.935, 19.314], [6.548, 5.936, 21.439], [7.661, 7.689, 21.152], [5.133, 4.188, 20.957], [10.385, 0.689, 20.955], [0.404, 4.942, 17.036], [10.43, 5.942, 22.908], [2.263, 9.288, 17.528], [3.744, 9.536, 18.893], [9.118, 9.565, 18.912], [2.411, 7.693, 21.146], [2.413, 0.692, 21.149], [3.743, 2.308, 18.75], [6.547, 2.435, 21.441], [7.429, 2.44, 17.326], [1.295, 9.442, 21.435], [8.994, 6.017, 19.169], [4.912, 0.693, 18.863], [10.425, 9.442, 22.91], [1.298, 2.441, 21.437], [2.736, 2.442, 22.966], [9.482, 8.962, 14.546], [8.819, 7.582, 17.23], [7.837, 5.911, 15.591], [8.339, 4.215, 17.6], [5.172, 9.438, 22.908], [9.135, 4.186, 22.538], [5.178, 2.438, 22.914], [5.18, 5.942, 22.914], [7.983, 9.438, 22.973], [2.412, 4.191, 21.151], [5.723, 4.005, 17.173], [10.07, 4.19, 18.79], [10.384, 4.187, 20.952], [10.098, 0.397, 15.382], [7.504, 9.426, 17.445], [7.323, 8.215, 12.836], [5.973, 0.696, 17.115], [8.636, 4.106, 11.177], [10.16, 2.163, 14.776], [3.71, 5.678, 18.871], [3.551, 6.209, 14.043], [3.283, 5.014, 16.109], [8.402, 7.882, 11.29], [5.87, 7.69, 13.066], [9.229, 3.305, 14.525], [4.748, 4.585, 16.101], [4.812, 8.128, 14.196], [2.69, 1.356, 12.895], [0.793, 7.599, 12.452], [8.351, 0.159, 12.925], [6.018, 4.147, 10.719], [10.066, 6.464, 15.541]]}, "structure_after_r2SCAN": {"cell_angstrom": [10.5, 10.5, 28.0], "elements": "Si Si O O O O Si Si O Si Si Si O O Si O O O O O Si Si Si O Si Si O O Si Si O Si O O O O O Si Si O O O O O O O O O O O Si O Si O O O Si O O O Si O O O O O O O O Si Si O O O O O Hf Hf Hf O O O Hf O O O O O Hf O Hf O Hf O O O O Hf O O Hf O Hf Hf Hf O O Hf Hf O Hf O O O O O Hf O O O O O Hf Hf Hf O Hf O Hf O O O O O O Hf O O O O O Hf O Hf Y O O O O O Y O Be Be Be Be O O Y O O Y", "tags": "111011101000100000101010100111110001000011100110010010100101111001100101112111111212122221212121122212221112112222121112212121122211112222221121111111111111111111", "positions_angstrom": [[4.473, 1.653, 12.787], [8.072, 1.054, 8.992], [1.824, 5.625, 9.306], [2.651, 1.291, 7.023], [4.388, 8.377, 10.356], [9.911, 8.914, 11.298], [4.325, 6.871, 10.932], [8.625, 1.405, 5.914], [7.656, 5.109, 12.938], [2.862, 2.906, 6.954], [1.826, 6.92, 8.306], [10.411, 3.842, 5.864], [5.448, 6.544, 12.027], [6.499, 3.457, 7.187], [7.624, 4.631, 7.231], [4.256, 3.054, 6.032], [7.015, 5.874, 6.407], [8.949, 10.359, 5.491], [4.346, 5.886, 9.625], [7.37, 8.236, 5.365], [9.67, -0.004, 11.519], [3.783, 0.12, 7.06], [3.175, 4.761, 9.521], [3.461, 9.398, 6.029], [1.858, 0.295, 12.28], [7.291, 8.768, 8.572], [8.755, 1.414, 7.557], [5.857, 4.96, 14.697], [9.128, 5.021, 12.255], [7.585, 3.905, 10.02], [4.931, 1.743, 11.204], [8.406, 8.986, 13.682], [2.096, 7.242, 5.16], [6.136, 8.044, 7.681], [7.091, 1.838, 5.427], [4.708, 3.288, 12.997], [9.135, 4.276, 6.776], [0.604, 6.722, 5.648], [6.324, 7.329, 6.218], [3.176, 3.6, 8.412], [5.363, 0.704, 13.683], [0.477, 0.927, 11.759], [7.384, 2.401, 9.503], [7.843, 4.937, 8.795], [9.776, 2.42, 5.282], [7.675, 8.019, 9.931], [1.841, 8.241, 9.279], [1.421, 3.504, 6.447], [3.222, 7.095, 7.483], [9.644, 6.48, 11.775], [3.409, 7.758, 6.005], [8.639, 8.682, 7.612], [7.422, 4.639, 14.464], [4.869, 7.239, 5.496], [2.957, 6.75, 11.818], [10.0, 7.893, 5.382], [8.78, 8.806, 5.964], [2.502, 10.009, 11.003], [7.026, 10.352, 8.819], [1.401, 9.759, 13.458], [4.892, 3.386, 11.343], [8.975, 0.478, 16.238], [3.433, 3.943, 10.894], [5.224, 0.85, 6.836], [3.758, 9.966, 8.522], [10.055, 4.423, 13.464], [7.413, 9.233, 14.916], [0.204, 5.249, 5.027], [0.657, 6.54, 7.265], [3.126, 9.181, 9.753], [5.748, 2.313, 6.315], [9.046, 0.64, 10.204], [1.753, 6.644, 14.195], [6.735, 2.05, 18.894], [8.4, 2.1, 22.665], [1.278, 2.183, 18.98], [7.944, 5.774, 17.49], [5.178, 3.582, 18.643], [5.217, 7.266, 18.511], [3.75, 9.97, 15.95], [6.534, 7.316, 17.077], [3.15, 5.604, 22.659], [10.534, 7.443, 18.601], [10.842, 2.102, 22.608], [8.069, 3.13, 14.789], [8.402, 5.598, 22.66], [3.143, 9.103, 22.663], [10.795, 7.355, 20.651], [9.546, 7.352, 22.238], [1.103, -0.139, 16.674], [6.959, 9.099, 21.138], [9.358, 1.88, 18.355], [9.547, 0.349, 22.24], [3.779, 7.264, 16.955], [8.073, 3.846, 20.848], [6.596, 5.567, 19.006], [1.532, 9.095, 18.986], [4.294, 0.351, 22.238], [5.546, 0.35, 20.653], [8.075, 0.347, 20.852], [2.563, 5.602, 17.239], [5.546, 7.349, 20.651], [4.294, 7.352, 22.235], [4.296, 3.852, 22.24], [10.737, 0.448, 18.521], [6.647, 9.148, 19.016], [1.291, 7.328, 16.941], [1.71, 5.604, 21.132], [5.427, 9.809, 15.024], [1.474, 5.597, 19.023], [6.96, 5.598, 21.137], [8.074, 7.351, 20.85], [5.546, 3.85, 20.655], [10.797, 0.351, 20.652], [0.754, 4.618, 16.753], [10.842, 5.604, 22.605], [2.641, 8.95, 17.218], [4.141, 9.165, 18.584], [9.539, 9.267, 18.662], [2.824, 7.355, 20.844], [2.825, 0.354, 20.847], [4.13, 1.952, 18.534], [6.959, 2.097, 21.138], [7.817, 2.104, 16.983], [1.707, 9.104, 21.133], [9.418, 5.693, 18.911], [5.296, 0.331, 18.584], [10.838, 9.104, 22.608], [1.71, 2.103, 21.135], [3.148, 2.103, 22.664], [9.802, 8.416, 14.307], [9.224, 7.308, 17.012], [8.259, 5.653, 15.411], [8.653, 3.891, 17.36], [5.584, 9.099, 22.606], [9.547, 3.848, 22.236], [5.59, 2.099, 22.612], [5.592, 5.603, 22.611], [8.395, 9.1, 22.671], [2.824, 3.853, 20.848], [6.004, 3.5, 16.792], [10.444, 3.845, 18.495], [10.796, 3.849, 20.65], [10.548, 0.14, 14.976], [7.935, 9.131, 17.194], [7.621, 8.109, 12.57], [6.305, 0.34, 16.773], [8.871, 4.011, 11.003], [10.561, 1.955, 14.532], [4.122, 5.318, 18.528], [3.904, 6.136, 13.933], [3.618, 4.692, 15.785], [8.62, 7.839, 11.141], [6.154, 7.617, 12.857], [9.622, 3.104, 14.238], [5.079, 4.233, 15.771], [5.148, 8.097, 13.985], [2.904, 1.336, 12.894], [1.024, 7.669, 12.412], [8.878, -0.039, 13.013], [6.152, 4.158, 10.759], [10.441, 6.252, 15.32]]}, "run_times": ["melt and quench of 2 cells with the learned potential PET-MAD, 64 runs (162 atoms): 2,547 to 5,842 s each on 4 vCPUs (AMD EPYC, Intel Xeon).", "r²SCAN relaxation, 128 runs (162 atoms): 96 to 943 s each on 16 vCPUs (AMD EPYC, Intel Xeon).", "HSE06 single point, 4 runs (162 atoms): 410 to 901 s each on 16 vCPUs (AMD EPYC, Intel Xeon)."]}